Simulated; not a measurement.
{"formula": "CdGeAs2", "space_group": "I-42d", "property": "sound speeds, the Debye temperature, and rough estimates of the thermal conductivity", "method": {"name": "Christoffel's equation for sound, starting from the crystal as relaxed in r²SCAN", "program": "VASP 6.6.1", "run_in": "r²SCAN", "by_quantity": ["Debye temperature, longitudinal speed of sound, transverse speed of sound: r²SCAN, from the elastic constants"], "in_general": "The elastic constants, from strained cells in the ground state's own method, give the speeds and the Debye temperature. Cahill's model gives the conductivity of a glass, and Slack's formula a rough one for the crystal, with no scattering calculated and the anharmonicity guessed from Poisson's ratio. In our test on 51 measured crystals, with r²SCAN's elastic constants, Slack's was typically off by a factor of 2.6, either way. The ground state's own program gives the stresses. Our own scripts fit the elastic constants to them, and apply the published formulas."}, "structure": {"cell": {"a": 5.98, "c": 11.31}, "sites": [["Cd", "4a", 0, 0, 0], ["Ge", "4b", 0, 0, 0.5], ["As", "8d", 0.2781, 0.25, 0.125]], "relaxed_in": "r²SCAN", "starting_structure": "a calculated one from the Materials Project"}, "values": {"longitudinal_sound_speed_of_a_polycrystal_in_km/s": 4.32, "shear_sound_speed_of_a_polycrystal_in_km/s": 2.37, "Debye_mean_of_the_sound_speeds_in_km/s": 2.62, "highest_sound_speed_in_any_direction_in_km/s": 4.6, "lowest_sound_speed_in_any_direction_in_km/s": 1.86, "acoustic_impedance_of_a_polycrystal_in_MRayl": 23.7, "Debye_temperature_from_the_elastic_constants_in_K": 266, "least_lattice_thermal_conductivity_at_300_K_by_Cahill's_model_in_W/(m_K)": 0.55, "lattice_thermal_conductivity_at_300_K_by_Slack's_formula_in_W/(m_K)": null}, "notes_on_the_results": {"notes": ["Sound, from the elastic constants by VASP's r²SCAN: in a polycrystal 4.32 km/s lengthwise and 2.37 in shear, from a bulk modulus of 61.3 GPa, a shear modulus of 30.9 GPa and a density of 5.50 g/cm³. Its acoustic impedance is 23.7 MRayl.", "The three waves' speeds in km/s are 4.10, 2.77 and 2.69 along a; 3.84, 2.77 and 2.77 along c. Over all directions they range from 1.86 to 4.60.", "Debye temperature: 266 K, from a mean speed of 2.62 km/s, which is over the single crystal's directions and weights the slowest waves most.", "Cahill's model gives 0.55 W/(m K) at 300 K for the conductivity that its lattice would have as a glass, which is roughly the least that it could have.", "In r²SCAN it is a metal, whose electrons carry and scatter heat, so Slack's estimate is left out."]}, "run_times": {"this_calculation": ["The learned potential PET-OMat, finite-difference Hessian to precondition DFT's relaxation, 4 runs (8 atoms): 11 to 13 s each on 4 vCPUs (AMD EPYC), summing to 47 s.", "VASP, r²SCAN relaxation in a fixed cell for the elastic constants, 4 runs (8 atoms, 12×12×12 k-mesh, 3 steps): 14 to 41 min each on 32 vCPUs, summing to 99 min.", "Together these used 53 vCPU-hours."]}}